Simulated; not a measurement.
{"material": "amorphous Si₅₃Zn₃₈B₉ oxide", "nominal_atomic_percent": {"B": 3.5, "O": 61.17, "Si": 20.58, "Zn": 14.76}, "how_its_cells_were_made": "The learned potential PET-MAD-S 1.6 cooled 6 melts of about 102 atoms (starting temperature 3700 to 4400 K) at 100 to 120 K/ps, with its pressure corrected to DFT's, to 45% of their starting temperature, and then to 300 K in a few ps. VASP, in r²SCAN+rVV10 without spin, then relaxed each glass's atoms and volume at 0 K. Springs kept the hot anions from pairing. So fast a quench leaves more disorder than a real glass has, and the composition may really crystallise or unmix.", "cell": "Number 3 of 6. One cell's values scatter about the glass's.", "atoms_in_the_cell": {"B": 2, "O": 60, "Si": 21, "Zn": 15}, "structure": {"method": "A learned potential's quench, last relaxed in r²SCAN+rVV10 by our DFT code.", "cubic_cell_side_angstrom": 11.233, "positions_angstrom": {"B": [[1.13, 11.23, 9.39], [0.05, 4.23, 0.98]], "O": [[10.57, 6.24, 8.09], [4.4, 10.21, 7.04], [2.34, 10.44, 3.24], [7.85, 1.95, 7.27], [4.1, 3.33, 4.06], [5.39, 9.51, 9.38], [4.15, 9.89, 0.4], [5.92, 6.9, 9.63], [8.16, 8.4, 9.54], [5.0, 0.65, 9.97], [2.63, 7.86, 10.24], [2.04, 0.46, 8.53], [1.35, 3.3, 8.34], [8.32, 3.31, 1.84], [9.03, 0.04, 6.01], [1.22, 8.33, 8.04], [8.97, 11.18, 8.68], [6.43, 8.22, 7.43], [0.06, 0.81, 9.66], [6.74, 3.81, 3.92], [9.32, 3.36, 4.33], [11.04, 6.42, 4.09], [5.49, 3.85, 6.23], [9.24, 11.15, 0.08], [8.93, 7.8, 1.36], [3.99, 1.99, 7.39], [8.79, 7.83, 4.01], [2.49, 0.65, 5.53], [11.21, 10.4, 7.17], [1.85, 5.35, 10.03], [9.13, 6.02, 5.89], [6.57, 7.24, 2.36], [3.67, 4.49, 8.17], [9.31, 4.01, 7.68], [6.45, 2.34, 0.49], [0.08, 4.38, 2.35], [1.15, 6.69, 1.84], [0.14, 11.23, 4.68], [6.74, 10.43, 0.29], [5.76, 1.49, 4.91], [2.86, 1.4, 1.0], [6.78, 10.8, 7.42], [9.34, 2.23, 9.9], [4.54, 5.69, 3.11], [3.04, 4.01, 1.68], [2.09, 5.12, 3.86], [6.15, 4.87, 1.19], [5.82, 3.37, 8.86], [0.82, 3.21, 0.44], [1.22, 10.06, 10.07], [8.49, 5.56, 2.91], [7.75, 4.3, 10.51], [0.05, 7.74, 10.43], [1.72, 9.31, 5.56], [10.92, 1.76, 6.71], [7.83, 6.09, 8.17], [3.15, 3.2, 10.42], [10.61, 8.18, 5.97], [4.37, 6.76, 0.78], [10.6, 5.12, 0.22]], "Si": [[9.71, 0.65, 9.94], [10.64, 0.25, 6.1], [7.17, 7.5, 8.73], [8.15, 0.37, 7.34], [0.78, 5.67, 3.07], [3.44, 4.51, 3.2], [8.17, 7.13, 2.66], [1.27, 8.48, 9.66], [2.45, 4.13, 9.19], [5.74, 9.64, 7.74], [8.26, 4.0, 3.35], [5.57, 3.06, 4.76], [5.42, 6.19, 1.86], [5.33, 10.49, 10.74], [9.26, 5.64, 7.47], [9.9, 7.13, 4.99], [0.6, 8.97, 6.69], [1.72, 10.71, 4.66], [7.24, 3.77, 0.71], [4.75, 3.4, 7.58], [2.39, 2.87, 0.69]], "Zn": [[11.19, 5.83, 9.75], [10.76, 2.83, 8.58], [3.03, 10.85, 1.6], [4.49, 7.95, 10.47], [1.8, 1.76, 7.03], [6.26, 5.12, 9.62], [3.88, 0.28, 8.45], [2.45, 6.46, 0.4], [7.91, 3.08, 8.88], [4.95, 2.44, 10.52], [7.64, 0.87, 0.59], [4.41, 0.54, 5.73], [8.36, 9.22, 11.21], [9.14, 2.84, 6.06], [10.65, 7.08, 0.9]]}}, "density": {"method": "The volume that VASP's r²SCAN+rVV10 gave after the learned potential's quench.", "known_error": "It was 4% from the measured density (root mean square) in 45 oxide glasses and dense films.", "g_per_cm3": 2.99}, "thermal_conductivity": {"method": "Calculated by the harmonic theory of Allen and Feldman, in r²SCAN+rVV10 without spin, by our plane-wave PAW DFT code. That relaxed the cell's atoms again at its volume, to 0.003 eV/Å, and found its force constants by perturbation theory, at 500 eV and Γ. They were interpolated to 4×4×4 wavevectors, with the long-ranged forces of the Born charges. A mode's diffusivity sums its couplings to the others by the heat flux, and we gave that sum's delta function a Gaussian's standard deviation of 1.4 meV, which is four spacings of the lower half of the modes. The modes have Bose–Einstein statistics, and the structure is frozen at every temperature. Anharmonicity, the long free paths of sound waves, any electrons' heat and a film's interfaces are left out.", "known_error": "It usually reads low, and it failed its check on films. For about 55 bulk oxide glasses at room temperature, it gave a median 0.8 of the measured value, and 0.65 to 1.1 for eight in ten. About a quarter of those were measured as diffusivities, which we multiplied by our own heat capacities. For 19 oxide and nitride films the median was 0.8 too, but that range was 0.5 to 1.6, and it predicted the changes between one laboratory's films no better than assuming none. In–Zn and In–Ga–Zn oxides read 0.45 to 0.75, and no oxide of Hf or Zr could be checked. Other temperatures are nearly unchecked, and the cold values can be much lower still, as Si₃N₄'s was at 100 K.", "at_300_k_w_per_m_k": 0.553, "along_x_y_and_z_at_300_k_w_per_m_k": [0.618, 0.505, 0.536], "by_temperature_w_per_m_k": {"100 K": 0.316, "150 K": 0.41, "200 K": 0.473, "250 K": 0.519, "300 K": 0.553, "400 K": 0.601, "500 K": 0.632, "600 K": 0.652}}, "dielectric_response": {"method": "Perturbation theory in r²SCAN+rVV10 by our DFT code, on a shifted 2×2×2 mesh, with the ions' part from the harmonic modes at Γ. One soft mode can dominate that part in a cell.", "known_error": "These weren't themselves checked against measurements. In 356 oxide cells both constants were a median 2% above those of a method in VASP, whose static constant erred by about 25% against measured oxides. That one was 1.6 to 1.8 times too high for five of nine films with much La or Zr, and only 0.4 to 0.6 of the four highest measured constants, those of Nb₂O₅, SrTa₂O₆, LaLuO₃ and a bismuth borate.", "electronic_dielectric_constant": 2.44, "static_dielectric_constant": 5.59, "mean_born_charges_e": {"B": 2.18, "O": -1.66, "Si": 3.12, "Zn": 1.97}}, "run_times": ["r²SCAN+rVV10 relaxation, perturbation theory with a field and Allen–Feldman sums in our DFT code (98 atoms): 474 s on 16 vCPUs (AMD EPYC)."]}